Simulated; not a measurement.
{"formula": "Ca2IrGe2", "space_group": "C2/m", "property": "electric field gradients and quadrupole couplings", "method": {"name": "r²SCAN", "program": "dft", "known_error": "These runs use's own PAW data, which differ from the ground state's."}, "notes": ["The gradients are for atoms at rest. Vzz is the tensor's principal value of largest size. A coupling is the size of eQVzz/h, for the isotope's tabulated quadrupole moment Q (Stone, IAEA, INDC(NDS)-0833, 2021). A site's number counts its element's sites in the structure's order.", "Spin–orbit coupling is left out, which can move the gradients at and beside Ir. In our tests it moved some heavy elements' by next to nothing, and Bi's in Bi₂Se₃ by over half."], "caution": "Some of these results are doubtful; see the notes after them.", "values": {"sites": {"Ca1": {"Vzz_1e21_V_per_m2": -1.26, "asymmetry": 0.12, "isotope": "43Ca", "quadrupole_coupling_size_MHz": 1.24, "highest_NQR_line_MHz": 0.266}, "Ca2": {"Vzz_1e21_V_per_m2": -1.33, "asymmetry": 0.45, "isotope": "43Ca", "quadrupole_coupling_size_MHz": 1.31, "highest_NQR_line_MHz": 0.274}, "Ir": {"Vzz_1e21_V_per_m2": -12.2, "asymmetry": 0.29, "Vzz_axis": "at 62° to its shortest bond (to Ge)", "isotope": "191Ir", "quadrupole_coupling_size_MHz": 242, "highest_NQR_line_MHz": 122}, "Ge1": {"Vzz_1e21_V_per_m2": 9.1, "asymmetry": 0.76, "isotope": "73Ge", "quadrupole_coupling_size_MHz": 43.1, "highest_NQR_line_MHz": 6.84}, "Ge2": {"Vzz_1e21_V_per_m2": 6.73, "asymmetry": 0.52, "isotope": "73Ge", "quadrupole_coupling_size_MHz": 31.9, "highest_NQR_line_MHz": 5.2}}}, "structure": {"cell": {"a": 10.996, "b": 4.326, "c": 10.36, "beta": 119.57}, "sites": [["Ca", "4i", 0.0053, 0, 0.1761], ["Ca", "4i", 0.1838, 0, 0.6091], ["Ir", "4i", 0.2757, 0, 0.1288], ["Ge", "4i", 0.3481, 0, 0.937], ["Ge", "4i", 0.4935, 0, 0.6226]], "relaxed_in": "r²SCAN", "starting_structure": "a calculated one from the Open Quantum Materials Database"}, "ground_state": {"method": "r²SCAN", "program": "dft", "energy_above_hull_meV_per_atom": 0, "magnetic_order": "none"}, "notes_on_the_results": {"notes": ["By Löwdin's projections in the DFT code, Ir's d orbitals hold 8.13 electrons, and dxy + dx²−y² − (dxz + dyz)/2 − dz² is −0.12, with z along the axis of Vzz. These counts move charge from anions to cations, so they compare only between sites with like neighbours, and to about 0.03 electron. A positive imbalance makes Vzz more positive, but uneven p orbitals, which aren't counted, often outweigh it.", "The gradient at Ir is less sure than the known error says.", "At Ca1, Ca2, Ge1 and Ge2, a coarser mesh of k-points may change the gradient by up to a quarter, or by 0.04 × 10²¹ V/m² where it is small."]}, "run_times": {"this_property": ["r²SCAN single point with electric field gradients (10 atoms, 2,100 k-points): 1.7 min on 16 vCPUs (Intel Xeon).", "r²SCAN single point with electric field gradients on a coarser k-mesh as a check (10 atoms, 900 k-points): 1.7 min on 4 vCPUs (Intel Xeon).", "r²SCAN single point (10 atoms, 480 k-points): 18 s on 16 vCPUs (AMD EPYC).", "Together these used 39 vCPU-minutes."]}}